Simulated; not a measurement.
{"formula": "YCuSe2", "space_group": "P2/m", "property": "point defect", "of": {"defect": "Gd on Y's site", "site": ["Y", "1a", 0, 0, 0]}, "method": {"name": "HSE06 supercell at one k-point, with the atoms held where r²SCAN left them after a search in PBEsol, and corrected for its size, with the 4f electrons of Gd held in the core, as many as Gd³⁺ has", "program": "VASP 6.6.1, with our DFT code for the band gap and the permittivities, and pydefect 0.10.1 for the correction", "known_error": "This sort of defect wasn't checked systematically, but donors' levels deeper than 0.1 eV were 0.3 eV from measured ones on average, and anion vacancies' 0.5 eV; any level at which the 4f shell of Gd gains or loses an electron is missing, and so is any charge that needs one."}, "notes": ["VASP then ran HSE06 on one of the defect's structures and on the perfect cell, with the atoms held. Those are the states that were stable in r²SCAN or might become so, and the hybrid hasn't tested any other charge. The valence-band top is the perfect cell's highest level, moved by r²SCAN's step from its k-point to the true top, and the gap of 1.6 eV is HSE06's by our DFT code.", "The 4f electrons of Gd are held in the core, so any band edge, level or trapping that they would bring is left out.", "An electron that might trap itself beside it wasn't sought. Only the nearest neighbours are listed, so longer bonds may be left out.", "The remaining notes are on the crystal's structure and ground state.", "r²SCAN puts Cu's and Ag's filled d levels too high, so such a compound's gap is typically 0.6 to 1.1 eV too narrow, and can close."], "caution": "Some of these results are doubtful; see the notes after them.", "values": {"host_band_gap_eV": 1.61, "stable_charges": [0], "transition_levels": []}, "structure": {"cell": {"a": 6.448, "b": 4.07, "c": 7.048, "beta": 91.22}, "sites": [["Y", "1a", 0, 0, 0], ["Y", "1f", 0, 0.5, 0.5], ["Cu", "2m", 0.3663, 0, 0.3397], ["Se", "2m", 0.2532, 0, 0.6718], ["Se", "2n", 0.2557, 0.5, 0.1711]], "relaxed_in": "r²SCAN", "starting_structure": "a calculated one from the Alexandria database"}, "ground_state": {"method": "r²SCAN", "program": "our DFT code", "energy_above_hull_meV_per_atom": 7, "magnetic_order": "none"}, "notes_on_the_results": {"notes": ["Charges from +2 to −2 were calculated, in a supercell of 48 atoms whose images lie 9.5 Å apart. There, at one mean-value k-point, away from Γ, VASP relaxed 16 defect structures with PBEsol, and then, with r²SCAN, the best at each charge that the defect held. A relaxation stops, often at its first step in the second functional, once it is predicted to gain under 4 meV more in the first or 8 meV in the second, and that gain is counted. One that runs out of steps may have up to 50 meV left. The size correction (after Kumagai and Oba) uses a static permittivity of 11.6 to 17.1 by axis. Of two sites it is on the one that is lowest at a charge of 0, by 0.06 eV in PBEsol. Its other charges were started only there, and on another site its levels may differ.", "The defect is neutral at every Fermi level, with no level found in the gap. No positive state was found to be stable in the gap. No negative state was found to be stable in the gap.", "Counting from the valence-band top, the study from r²SCAN's energies, in the same gap, has no level in the gap.", "At a charge of 0, it has 6 Se at 2.88 Å and 2 Cu at 3.31 Å, where Y had 6 Se at 2.87 Å and 2 Cu at 3.33 Å.", "Another form of this crystal is 4 meV per atom lower, so this one may be unstable to a distortion that this supercell can't hold."]}, "run_times": {"this_property": ["Our DFT code, r²SCAN single point (8 atoms, 48 k-points): 9 s on 4 vCPUs (Intel Xeon).", "Our DFT code, HSE06 single point with band energies (8 atoms, 105 k-points, bands at 3 k-points): 3.4 min on 16 vCPUs (Intel Xeon).", "Our DFT code, r²SCAN single point with band energies (8 atoms, 96 k-points, bands at 4 k-points): 24 s on 4 vCPUs (Intel Xeon).", "Our DFT code, r²SCAN DFPT Γ-point phonons, permittivity and Born charges with their ground state (8 atoms, 128 k-points, 432-point k-mesh for the density and further k-points of its own for the field's response): 4.1 min on 16 vCPUs (Intel Xeon).", "pydefect, finite-size charge corrections, 12 runs: 2 to 3 s each on 4 vCPUs (AMD EPYC), summing to 34 s.", "Its runs, timed or not, include those on the perfect crystal, and the semilocal search for the defect's structures."]}}